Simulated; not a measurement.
{"title": "SiH₄(g) → SiH₃* + H*, at the two atoms of one dimer (bare Ge and bare Ge) on Ge₀.₈₇₅Sn₀.₁₂₅(001)-2×1, strained to the lattice of Ge (−1.9%)", "sort": "dissociative adsorption", "process": "epitaxy on Ge₀.₈₇₅Sn₀.₁₂₅ from the vapour, or its doping, pretreatment or contamination", "equation": "SiH₄(g) → SiH₃* + H*", "surface": "Ge₀.₈₇₅Sn₀.₁₂₅(001)-2×1, strained to the lattice of Ge (−1.9%): rows of dimers, eight to a cell. It is clean. The site is the two atoms of one dimer (Ge and Ge), which are bare. In the equation, * marks a group on the surface.", "molecules": ["silane"], "series": [{"series": "dissociative adsorption, as the crystal changes (reaction: SiH₄(g) → SiH₃* + H*; face: (001)-2×1; cover of the other sites: none; strain: that of growth on Ge; at the two atoms of one dimer (bare Ge and bare Ge))", "what_changes": "the crystal", "here": "Ge₀.₈₇₅Sn₀.₁₂₅"}, {"series": "dissociative adsorption, as the reaction changes (crystal: Ge₀.₈₇₅Sn₀.₁₂₅; face: (001)-2×1; cover of the other sites: none; strain: that of growth on Ge; at the two atoms of one dimer (bare Ge and bare Ge))", "what_changes": "the reaction", "here": "SiH₄(g) → SiH₃* + H*"}], "method": {"slab": "The slab has 7 atomic layers, and was built, before its strain, at the weighted mean of the r²SCAN+rVV10 lattice constants of Ge and Sn. Its atoms are in one fixed random arrangement, apart from the site's, and other arrangements would give other values. Its lowest two layers are held, as is the underside's ending of H. The top's reconstruction and cover were chosen, and weren't tested against others. For this record DFT relaxed all but the 64 held atoms of the slab's 144 (Sn₁₃Ge₉₉H₃₂), in a periodic cell of 16.00 by 16.00 Å at 90° (2.56 nm²) that is 27.5 Å high.", "dft": "Plane-wave PAW DFT in our DFT code, with a cutoff of 510 eV (around which the plane waves fade out), the single k-point (0.25, 0.25), Gaussian smearing of 0.02 eV and a dipole correction. Each gas is one molecule in a box, at the same cutoff. Structures were converged on r²SCAN+rVV10's own forces, to 0.03 eV/Å unless a doubt says otherwise, by our optimiser, in which a learned potential only chooses the next point. Each energy is then a single point with a search for lower electronic states, magnetic ones included. The values in HSE06-D3(BJ), rev-vdW-DF2 and RPBE are such single points on r²SCAN+rVV10's structures, and not those methods' own minima or saddles. RPBE has no dispersion term, so can put a state that dispersion binds, as it does a large adsorbed molecule, far too high.", "search": "Paths were searched with the potential PET-MAD (PET-MAD-S 1.6, learned from r²SCAN without spin), with D3(BJ) added. From 2 choices of reacting atoms it relaxed 206 poses with the bonds half made, tried to climb from 22 of them to saddles, and drove the bonds from 20 other starts, and found 14 paths, repeats included. Some of those tries were on this slab with its other bare atoms of group IV capped by H, since the potential can let them catch the fragments. A saddle from there was only a first guess on the bare slab. 3 of the lowest paths were then tried in DFT. The record gives one that runs downhill from the gas if there is one, and otherwise the lowest, preferring those without side reactions. Each saddle has a negative curvature in DFT, and was followed down on both sides. A lower path, or another reaction altogether, may exist. Any barrier between the gas and the path's start wasn't searched for in DFT.", "zero_point_terms": "They are harmonic, from the vibrations of 11 atoms at and around the reacting bonds, with all the others held. Each is for r²SCAN+rVV10's own states, and needn't suit a method whose value is between others.", "warnings": "The optimiser's points go through the program's interface for dynamics, which can warn of a trajectory's energy whenever the search jumps to an unrelated structure. A real change of electronic state at a given structure shows against its single point, and is then listed as a doubt."}, "known_errors": ["This sort of step missed our check against measurements. Against 3 measured activation energies of hydrides' and HCl's sticking on Si(001) and Ge(001), with zero-point terms added and the lowest of our mechanisms for each, r²SCAN+rVV10 was off by 0.33 eV on average (98% of their mean size), and too low in each. On the same structures the error was 0.26 eV (77%) in HSE06-D3(BJ), 0.21 eV (62%) in rev-vdW-DF2, 0.19 eV (57%) in RPBE. An apparent activation energy of sticking is only a rough measure of the saddle's energy from the gas.", "In 94 random steps of this kind, a second search with two to four times the tries found a path more than 0.1 eV lower, or one with no barrier, in 6, where barriers averaged 1.0 eV. Six slower ones hadn't ended, and neither search can find a mechanism that wasn't among its routes.", "On our structures, mostly of non-metals, VASP's single points repeated 133 of r²SCAN+rVV10's barriers to 0.008 eV on average (1% of their mean size), and 159 reaction energies to 0.012 eV (1%). A finer k-mesh moved such values by under 0.01 eV on average (under 1%), and by 0.17 eV at most.", "Energies are electronic ones, extrapolated to no smearing, with no zero-point, thermal or entropy terms and no spin–orbit coupling. They hold for this slab and coverage, and the slab's size wasn't varied for this case."], "reacting_bonds": {"site_and_mechanism": "SiH₃ goes to a surface Ge atom and H to the other", "bonds_to_form": ["Si145–Ge12", "H146–Ge11"], "bonds_to_break": ["Si145–H146"]}, "outcome": "One saddle was found on the path.", "values": [{"quantity": "barrier", "definition": "The energy of the saddle less that of the adsorbed complex. The path itself starts 0.04 eV above the latter, and no barrier between those two was calculated.", "eV": {"r²SCAN+rVV10": 0.56, "HSE06-D3(BJ)": 0.68, "rev-vdW-DF2": 0.69, "RPBE": 0.61}, "agreement": "The slab's 3 methods with dispersion span 0.13 eV, or 23% of r²SCAN+rVV10's value.", "zero_point_term_to_add_eV": {"r²SCAN+rVV10": -0.04}}, {"quantity": "saddle's energy from the gas", "definition": "The energy of the saddle less that of the reactants apart. It's negative where the saddle lies below the gas's level.", "eV": {"r²SCAN+rVV10": 0.2, "HSE06-D3(BJ)": 0.21, "rev-vdW-DF2": 0.42, "RPBE": 0.8}, "agreement": "The slab's 3 methods with dispersion agree on the sign, and span 0.22 eV, or 110% of r²SCAN+rVV10's value. RPBE, without dispersion, has the same sign as r²SCAN+rVV10.", "zero_point_term_to_add_eV": {"r²SCAN+rVV10": -0.01}}, {"quantity": "reverse barrier", "definition": "The energy of the saddle less that of the path's end.", "eV": {"r²SCAN+rVV10": 1.72, "HSE06-D3(BJ)": 1.77, "rev-vdW-DF2": 1.54, "RPBE": 1.59}, "agreement": "The slab's 3 methods with dispersion span 0.23 eV, or 13% of r²SCAN+rVV10's value.", "zero_point_term_to_add_eV": {"r²SCAN+rVV10": -0.04}}, {"quantity": "largest rise", "definition": "Each method's own largest rise from one state to a later one, between the reactants and the products, among the states that it calculated. In r²SCAN+rVV10 it's from the adsorbed complex to the saddle.", "eV": {"r²SCAN+rVV10": 0.56, "HSE06-D3(BJ)": 0.68, "rev-vdW-DF2": 0.69, "RPBE": 0.8}, "agreement": "The slab's 3 methods with dispersion span 0.13 eV, or 23% of r²SCAN+rVV10's value.", "zero_point_term_to_add_eV": {"r²SCAN+rVV10": -0.04}}, {"quantity": "adsorption energy", "definition": "The energy of the adsorbed complex less that of the reactants apart. It's negative where the gas binds, before it reacts. Only places near the reacting sites were searched.", "eV": {"r²SCAN+rVV10": -0.36, "HSE06-D3(BJ)": -0.47, "rev-vdW-DF2": -0.28, "RPBE": 0.18}, "agreement": "The slab's 3 methods with dispersion agree on the sign, and span 0.19 eV, or 53% of r²SCAN+rVV10's value. RPBE, without dispersion, has the opposite sign to r²SCAN+rVV10.", "zero_point_term_to_add_eV": {"r²SCAN+rVV10": 0.03}}, {"quantity": "reaction energy", "definition": "The energy of the path's end less that of the reactants apart. It's negative where the step releases energy. The product is the minimum in which this path ends, and may not be the lowest.", "eV": {"r²SCAN+rVV10": -1.51, "HSE06-D3(BJ)": -1.56, "rev-vdW-DF2": -1.12, "RPBE": -0.8}, "agreement": "The slab's 3 methods with dispersion agree on the sign, and span 0.44 eV, or 29% of r²SCAN+rVV10's value. RPBE, without dispersion, has the same sign as r²SCAN+rVV10.", "zero_point_term_to_add_eV": {"r²SCAN+rVV10": 0.04}}], "rate_constants": {"about": "log₁₀ of rates in s⁻¹ over one saddle at one site, by harmonic transition-state theory. Each takes its method's energies, and r²SCAN+rVV10's quantum vibrations of the atoms that the zero-point terms cover, with those under 50 cm⁻¹ raised to that. The spread is that of the methods with dispersion. It isn't the whole error, since tunnelling, other paths, anharmonic motion and the other atoms' entropy are left out. None is given where a barrier is too low for the theory, or from a molecule that the method binds by under 3kT. They haven't been checked against measurements, and aren't rates of growth or etching.", "tables": [{"of": "From the gas over the saddle. It's for a free site and an ideal gas at 1 Torr, and holds while adsorbed molecules mostly desorb again. None is given where they would mostly fill the site.", "rates": [{"celsius": 300, "log10_per_second": {"r²SCAN+rVV10": 0.9, "HSE06-D3(BJ)": 0.9, "rev-vdW-DF2": -0.9, "RPBE": -4.3}, "spread_in_decades": 1.8}, {"celsius": 400, "log10_per_second": {"r²SCAN+rVV10": 1.3, "HSE06-D3(BJ)": 1.2, "rev-vdW-DF2": -0.3, "RPBE": -3.2}, "spread_in_decades": 1.6}, {"celsius": 500, "log10_per_second": {"r²SCAN+rVV10": 1.6, "HSE06-D3(BJ)": 1.5, "rev-vdW-DF2": 0.2, "RPBE": -2.3}, "spread_in_decades": 1.4}]}, {"of": "From the adsorbed complex over the saddle. The molecule can desorb instead, so this doesn't rank gases by how readily they react.", "rates": [{"celsius": 300, "log10_per_second": {"r²SCAN+rVV10": 7.5, "HSE06-D3(BJ)": 6.5, "rev-vdW-DF2": 6.3, "RPBE": null}, "spread_in_decades": 1.2}, {"celsius": 400, "log10_per_second": {"r²SCAN+rVV10": 8.2, "HSE06-D3(BJ)": 7.3, "rev-vdW-DF2": 7.2, "RPBE": null}, "spread_in_decades": 1.0}, {"celsius": 500, "log10_per_second": {"r²SCAN+rVV10": 8.7, "HSE06-D3(BJ)": 7.9, "rev-vdW-DF2": 7.8, "RPBE": null}, "spread_in_decades": 0.9}]}, {"of": "Backwards from the path's end over the saddle.", "rates": [{"celsius": 300, "log10_per_second": {"r²SCAN+rVV10": -1.9, "HSE06-D3(BJ)": -2.3, "rev-vdW-DF2": -0.3, "RPBE": -0.8}, "spread_in_decades": 2.0}, {"celsius": 400, "log10_per_second": {"r²SCAN+rVV10": 0.4, "HSE06-D3(BJ)": -0.1, "rev-vdW-DF2": 1.7, "RPBE": 1.3}, "spread_in_decades": 1.8}, {"celsius": 500, "log10_per_second": {"r²SCAN+rVV10": 2.0, "HSE06-D3(BJ)": 1.6, "rev-vdW-DF2": 3.2, "RPBE": 2.8}, "spread_in_decades": 1.6}]}]}, "notes": ["HSE06-D3(BJ)'s values are less sure, since the program warned of the adsorbed complex (dispersion reference change)."], "states": {"about": "All of these are r²SCAN+rVV10's, unless a key names another method. An atom's number is its place in the cell, and a bonded neighbour is any atom within about 1.3 times the sum of the covalent radii, which at a saddle can be a mere contact. Energies count from the surface before the step, with any arriving gas far away. An imaginary wavenumber is from DFT's curvature along a direction that the optimiser's model gave, so its size is a lower limit. Stiff vibrations are the harmonic ones above 1300 cm⁻¹, of the atoms around the reacting bonds alone. Bader's charges are left out where their basins were doubtful, and on a slab with covalent bonds between like atoms, where their signs can mislead. Löwdin's are on another scale, and are too positive by the electrons that their orbitals miss, as their mean shows. A slab's gap and edges are those of the whole thin slab at its k-points, surface states and underside included, so they aren't the material's own. Those points omit Γ, so they can overstate even the slab's gap, and serve only to compare states. Where a molecule has no bound empty level, its LUMO is a state of its box. The dipole is the whole cell's, and is positive where its positive end is on top.", "in_order": [{"state": "the surface before the step", "is": "a minimum", "bonded_neighbours_Å": {"Ge11": "Ge27 2.41, Ge12 2.51, Sn23 2.60", "Ge12": "Ge11 2.51, Ge24 2.52, Ge28 2.54"}, "loewdin_charges_e": {"Ge11": 0.14, "Ge12": -0.07, "mean of all atoms": 0.03}, "gap_eV": {"r²SCAN+rVV10": 0.67, "HSE06-D3(BJ)": 1.02}, "band_edges_from_the_vacuum_eV": {"r²SCAN+rVV10": {"highest_filled": -5.02, "lowest_empty": -4.35}, "HSE06-D3(BJ)": {"highest_filled": -5.11, "lowest_empty": -4.09}}, "dipole_e_Å": 0.01}, {"state": "the arriving gas", "is": "a molecule of SiH₄", "lengths_Å": {"Si145–H146": 1.48}, "stiff_vibrations_per_cm": [2237, 2242, 2243, 2244], "bonded_neighbours_Å": {"Si145": "H148 1.48, H147 1.48, H146 1.48, H149 1.48", "H146": "Si145 1.48"}, "loewdin_charges_e": {"Si145": 0.56, "H146": -0.08, "mean of all atoms": 0.05}, "homo_lumo_gap_eV": {"r²SCAN+rVV10": 8.81, "HSE06-D3(BJ)": 9.0}}, {"state": "the adsorbed complex", "is": "a minimum off the path, the lowest that was found with the gas whole, which may lie at another site", "energy_eV": -0.36, "lengths_Å": {"Si145–H146": 1.53, "H146–Ge11": 2.04, "Si145–Ge11": 3.18}, "stiff_vibrations_per_cm": [1915, 2234, 2256, 2264], "bonded_neighbours_Å": {"Ge11": "Ge27 2.43, Ge12 2.55, Sn23 2.63", "Si145": "H147 1.48, H148 1.48, H149 1.48, H146 1.53", "H146": "Si145 1.53"}, "loewdin_charges_e": {"Ge11": 0.12, "Si145": 0.62, "H146": -0.08, "mean of all atoms": 0.03}, "gap_eV": {"r²SCAN+rVV10": 0.66, "HSE06-D3(BJ)": 1.01}, "dipole_e_Å": 0.21}, {"state": "the path's start", "is": "a minimum", "energy_eV": -0.31, "lengths_Å": {"Si145–Ge12": 3.78, "H146–Ge11": 2.0, "Si145–H146": 1.53}}, {"state": "the saddle", "is": "a saddle", "energy_eV": 0.2, "lengths_Å": {"Si145–Ge12": 2.73, "H146–Ge11": 1.65, "Si145–H146": 1.8}, "angles_deg": {"H146–Si145–Ge12": 83, "Si145–H146–Ge11": 113}, "imaginary_wavenumber_per_cm": 320, "stiff_vibrations_per_cm": [1648, 2138, 2160, 2240], "bonded_neighbours_Å": {"Ge11": "H146 1.65, Ge27 2.43, Ge12 2.54, Sn23 2.64, Si145 2.89", "Ge12": "Ge28 2.49, Ge24 2.50, Ge11 2.54, Si145 2.73", "Si145": "H147 1.48, H148 1.49, H149 1.49, H146 1.80, Ge12 2.73, Ge11 2.89", "H146": "Ge11 1.65, Si145 1.80"}, "loewdin_charges_e": {"Ge11": 0.05, "Ge12": -0.12, "Si145": 0.58, "H146": -0.03, "mean of all atoms": 0.03}, "gap_eV": {"r²SCAN+rVV10": 0.68, "HSE06-D3(BJ)": 1.03}, "dipole_e_Å": 0.1}, {"state": "the path's end", "is": "a minimum", "energy_eV": -1.51, "lengths_Å": {"Si145–Ge12": 2.37, "H146–Ge11": 1.54, "Si145–H146": 4.12}, "stiff_vibrations_per_cm": [2044, 2183, 2209, 2217], "bonded_neighbours_Å": {"Ge11": "H146 1.54, Ge27 2.43, Ge12 2.49, Sn23 2.62", "Ge12": "Si145 2.37, Ge24 2.46, Ge28 2.47, Ge11 2.49", "Si145": "H147 1.48, H149 1.49, H148 1.49, Ge12 2.37", "H146": "Ge11 1.54"}, "loewdin_charges_e": {"Ge11": 0.03, "Ge12": 0.0, "Si145": 0.45, "H146": -0.01, "mean of all atoms": 0.03}, "gap_eV": {"r²SCAN+rVV10": 0.67, "HSE06-D3(BJ)": 1.02}, "dipole_e_Å": 0.05}]}, "structures": {"about": "Positions in Å of the reacting groups and the atoms that hold them, with the vacuum along +z. The slab is periodic in its plane, so two bonded atoms may be printed a cell apart. The minima and saddles are r²SCAN+rVV10's.", "the path's start": "Ge11 9.08 8.19 15.50; Ge12 11.52 8.12 16.22; Sn23 8.02 5.94 14.67; Ge24 11.88 6.12 14.73; Ge27 8.29 10.25 14.48; Ge28 12.01 9.94 14.52; Si145 8.68 8.69 18.66; H146 8.14 8.53 17.24; H147 9.26 7.39 19.04; H148 9.68 9.77 18.66; H149 7.49 9.03 19.47", "the saddle": "Ge11 8.97 8.21 15.60; Ge12 11.46 8.11 16.05; Sn23 8.04 5.92 14.66; Ge24 11.86 6.05 14.69; Ge27 8.28 10.26 14.50; Ge28 11.99 9.98 14.49; Si145 9.99 8.94 18.20; H146 8.61 8.33 17.21; H147 10.33 7.74 18.99; H148 11.01 10.02 18.20; H149 8.82 9.60 18.85", "the path's end": "Ge11 8.82 8.26 15.86; Ge12 11.30 8.11 15.81; Sn23 8.07 6.03 14.69; Ge24 11.87 6.02 14.64; Ge27 8.30 10.22 14.53; Ge28 11.99 10.04 14.44; Si145 12.48 8.25 17.87; H146 8.40 8.41 17.33; H147 12.09 7.15 18.78; H148 13.94 8.16 17.59; H149 12.19 9.56 18.52"}, "run_times": ["relaxations with the learned potential PET-MAD and D3(BJ) (144 atoms): 93 s on 8 vCPUs (AMD EPYC).", "r²SCAN+rVV10 relaxation in our DFT code, with the learned potential PET-MAD choosing the steps, 6 runs (144 to 149 atoms): 193 to 577 s each on 16 vCPUs (AMD EPYC, Intel Xeon).", "r²SCAN+rVV10 single point in our DFT code, with a search for lower electronic states, 9 runs (144 to 149 atoms): 237 to 430 s each on 16 vCPUs (AMD EPYC).", "search for the step's paths with the learned potential PET-MAD and D3(BJ), 2 runs (149 to 163 atoms): 1,274 to 3,362 s each on 16 vCPUs (AMD EPYC, Intel Xeon).", "r²SCAN+rVV10 relaxation of a molecule in our DFT code, with the learned potential PET-MAD choosing the steps (5 atoms): 19 s on 8 vCPUs (AMD EPYC).", "r²SCAN+rVV10 single point of a molecule in our DFT code, with a search for lower electronic states (5 atoms): 20 s on 8 vCPUs (AMD EPYC).", "r²SCAN+rVV10 search for saddles and their ends in our DFT code, with the learned potential PET-MAD choosing the steps (149 atoms): 3,164 s on 16 vCPUs (AMD EPYC).", "rev-vdW-DF2 single point of a molecule in our DFT code, with a search for lower electronic states (5 atoms): 10 s on 8 vCPUs (AMD EPYC).", "RPBE single point of a molecule in our DFT code, with a search for lower electronic states (5 atoms): 6 s on 8 vCPUs (AMD EPYC).", "HSE06-D3(BJ) single point of a molecule in our DFT code, with a search for lower electronic states (5 atoms): 15 s on 8 vCPUs (AMD EPYC).", "rev-vdW-DF2 single point in our DFT code, with a search for lower electronic states (144 atoms): 184 s on 16 vCPUs (AMD EPYC).", "RPBE single point in our DFT code, with a search for lower electronic states (144 atoms): 224 s on 16 vCPUs (AMD EPYC).", "HSE06-D3(BJ) single point in our DFT code, with a search for lower electronic states (144 atoms): 37 s on one H200.", "rev-vdW-DF2 single points on 3 structures in our DFT code, with a search for lower electronic states (149 atoms): 779 s on 16 vCPUs (AMD EPYC).", "RPBE single points on 3 structures in our DFT code, with a search for lower electronic states (149 atoms): 588 s on 16 vCPUs (AMD EPYC).", "HSE06-D3(BJ) single points on 3 structures in our DFT code, with a search for lower electronic states (149 atoms): 109 s on one H200.", "r²SCAN+rVV10 force constants by finite differences in our DFT code, 4 runs (144 to 149 atoms): 1,141 to 2,850 s each on 16 vCPUs (AMD EPYC).", "r²SCAN+rVV10 force constants by finite differences in our DFT code (5 atoms): 48 s on 8 vCPUs (AMD EPYC)."]}